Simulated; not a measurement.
{"formula": "Bi6SnSe10", "space_group": "R-3m", "property": "spin–orbit splittings at the band edges", "method": {"name": "r²SCAN with spin–orbit coupling", "program": "dft", "known_error": "In our tests on 11 semiconductors with no atom heavier than tellurium, r²SCAN's split-off energies were typically 5% under the measured ones (in Carrier and Wei, arXiv:cond-mat/0403409), while its gaps are usually too narrow, and its spin splittings have had only one test against measurement (Sakano et al., arXiv:1205.3005)."}, "notes": ["The bands, and so the gap, were made self-consistent with spin–orbit coupling, with no atom moved.", "The remaining notes are on the crystal's structure and ground state.", "Without spin–orbit coupling, the gap in r²SCAN+rVV10 of a compound of Pb, Bi or Po can be far wider than the real one, as it is in PbTe and Bi₂Te₃.", "With spin–orbit coupling a gap in r²SCAN+rVV10 is usually too narrow, so it needn't be nearer the real one than the gap without."], "values": {"r²SCAN_gap_without_the_coupling_eV": 0.58, "r²SCAN_gap_with_the_coupling_eV": 0.0}, "structure": {"cell": {"a": 4.154, "c": 98.286}, "sites": [["Bi", "6c", 0, 0, 0.2359], ["Bi", "6c", 0, 0, 0.2956], ["Bi", "6c", 0, 0, 0.4701], ["Sn", "3a", 0, 0, 0], ["Se", "6c", 0, 0, 0.0534], ["Se", "6c", 0, 0, 0.1171], ["Se", "6c", 0, 0, 0.1808], ["Se", "6c", 0, 0, 0.3512], ["Se", "6c", 0, 0, 0.415]], "relaxed_in": "r²SCAN+rVV10", "starting_structure": "a guess, made by putting other elements into another crystal's structure, and relaxing or resizing it with learned potentials"}, "ground_state": {"method": "r²SCAN+rVV10", "program": "dft", "energy_above_hull_meV_per_atom": 4, "magnetic_order": "none"}, "notes_on_the_results": {"notes": ["With the coupling any gap is under 0.05 eV in this functional, so there are no band edges to tell of.", "HSE06 with the coupling keeps a gap, of 0.09 eV."]}, "run_times": {"this_property": ["r²SCAN single point, 2 runs (17 atoms): 14 s (49 k-points) and 15 s (100 k-points) on 4 vCPUs (AMD EPYC).", "r²SCAN single point with band energies (17 atoms, 64 k-points, bands at 41 k-points): 14 s on 16 vCPUs (AMD EPYC).", "r²SCAN single point with band energies (17 atoms, 64 k-points, bands at 3 k-points): 17 s on 4 vCPUs (AMD EPYC).", "r²SCAN+SOC single point with band energies (17 atoms, 49 k-points, with a search for the band edges over many further k-points): 40 s on 16 vCPUs (AMD EPYC).", "Together these used 17 vCPU-minutes."]}}